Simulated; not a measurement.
{"formula": "ScFeSi", "space_group": "Pnma", "property": "surface energy and work function", "of": {"face": "(1 0 1)", "termination": "ScSi, with Sc at 0.32 Å beneath it as cut"}, "method": {"name": "r²SCAN on a slab", "program": "dft", "known_error": "In our r²SCAN tests on four faces of Fe and Ni, work functions were 0.25 to 1.0 eV too low, and Fe's mean surface energy matched measurement; other magnets' are untested."}, "notes": ["The slab was started in the crystal's magnetic order, and no other was tried at the face.", "The surface stress is rough: in our test on one face of a metal, it went from 0.8 to 1.9 N/m with the mesh and the thickness.", "The moments are sizes, for each element's outermost atoms, however deep those lie. Each is within a sphere whose radius is about 0.4 of its atom's shortest bond, so a change in that bond at the face changes the value by that alone.", "The cut breaks 16.2 Sc–Fe (3.02 to 3.18 Å), 16.2 Sc–Sc (3.29 to 3.50 Å), 16.2 Sc–Si (2.74 to 2.78 Å) and 5.4 Fe–Si (2.54 Å) bonds per nm², for the two new faces together.", "The slab is bare and stoichiometric. A learned potential (PET-OMat) chose its cut and starting positions, from which r²SCAN relaxed it. A reconstruction may have been missed, and no other thickness was tried.", "The remaining notes are on the crystal's structure and ground state.", "r²SCAN can give a metal moments that are too large, or that the real one lacks, and can choose the wrong order."], "caution": "The crystal's structure or ground state is in some doubt; see the notes after the results.", "structure": {"cell": {"a": 6.605, "b": 3.663, "c": 7.626}, "sites": [["Sc", "4c", -0.0315, 0.25, 0.177], ["Fe", "4c", 0.3676, 0.25, 0.9407], ["Si", "4c", 0.2305, 0.25, 0.6248]], "relaxed_in": "r²SCAN", "starting_structure": "a calculated one from the Materials Project", "slab": {"atoms": 48, "thickness_A": 20.0, "surface_cell": {"a": 3.66, "b": 10.1, "gamma": 90.0}}}, "values": {"surface_energy_J_per_m2": 1.71, "work_function_eV": 3.34, "tensile_surface_stress_averaged_over_directions_N_per_m": 0.3, "outer_atoms_move_out_from_slab_middle_A": {"Sc": -0.07, "Si": -0.11}, "moment_within_spheres_of_topmost_atoms_μB": {"Fe": 2.52}, "their_moment_within_spheres_in_the_crystal_μB": {"Fe": 2.39}}, "ground_state": {"method": "r²SCAN", "program": "dft", "energy_above_hull_meV_per_atom": 0, "magnetic_order": "antiferromagnetic"}, "notes_on_the_results": {"notes": ["The remaining notes are on the crystal's structure and ground state.", "The crystal's relaxation moved far from the starting structure.", "In its magnetic order, a distortion shifts atoms by up to 0.02 Å, which is averaged out in the structure that is given."]}, "run_times": {"this_property": ["The learned potential PET-OMat, first guess at the structure, which DFT may not use (24 atoms): 8 s on 4 vCPUs (Intel Xeon).", "The learned potential PET-OMat, screening and relaxations of candidate slabs, 4 runs: from 77 s (at most 135 atoms, 3 faces) to 2.9 min (at most 96 atoms, 9 faces) on 16 vCPUs, summing to 7.2 min.", "r²SCAN relaxation in a fixed cell, 4 runs (48 atoms, spin-polarised, cell with vacuum): from 2.2 min (30 k-points, 7 steps) to 5.5 min (40 k-points, 5 steps) on 16 vCPUs (AMD EPYC), summing to 16 min.", "r²SCAN single point, 7 runs (spin-polarised): from 71 s (24 atoms, 600 k-points) to 4.9 min (48 atoms, 90 k-points, cell with vacuum) on 16 vCPUs (AMD EPYC), summing to 18 min.", "Together these used 11 vCPU-hours.", "These runs were for 4 cuts of its faces together."]}}